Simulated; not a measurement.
{"formula": "RhPO4", "space_group": "Imma", "property": "lattice thermal conductivity", "of": {"temperature_K": 600}, "method": {"name": "the phonons' Boltzmann equation with three-phonon, four-phonon and isotope scattering, and wave-like tunnelling between branches, on forces from r²SCAN", "program": "The DFT code, phono3py 4.13 and FourPhonon 1.3, with our own scripts for the force constants", "known_error": "Our test against measurement left out runs that failed such a check."}, "notes": ["The crystal is taken as perfectly ordered, and any mixing of its elements on one kind of site, as in a solid solution, would usually lower the conductivity, and greatly if their masses differ widely.", "An element's sites are numbered in the order in which the structure lists them.", "Wavevectors q are in the reciprocal axes of the conventional cell. After ≡ comes the shortest equivalent one.", "The remaining notes are on the crystal's structure and ground state.", "In our tests on compounds of Rh, Ir, Pd, Pt or Au with oxygen or a halogen, the gap in r²SCAN was typically 30 to 50% narrower than HSE06's, which may itself be too wide."], "caution": "Some of these results are doubtful; see the notes after them.", "structure": {"cell": {"a": 10.419, "b": 13.165, "c": 6.413}, "sites": [["Rh", "4a", 0, 0, 0], ["Rh", "8g", 0.25, 0.1314, 0.25], ["P", "4e", 0, 0.25, 0.0808], ["P", "8g", 0.25, 0.5758, 0.25], ["O", "8h", 0, 0.1535, 0.9522], ["O", "8i", 0.1223, 0.25, 0.2267], ["O", "16j", 0.1373, 0.0069, 0.2223], ["O", "16j", 0.2243, 0.1386, 0.5604]], "relaxed_in": "r²SCAN", "starting_structure": "a calculated one from the Materials Project"}, "values": {"conductivity_W_per_m_K": null}, "ground_state": {"method": "r²SCAN", "program": "dft", "energy_above_hull_meV_per_atom": 0, "magnetic_order": "none"}, "notes_on_the_results": {"notes": ["The conductivity isn't settled, since the mesh of phonons is too coarse for it.", "The solution itself came to 9.50 W/(m K), as a mean over directions. That and the figures below may be far off, and count as no values. The force constants were fitted to the forces in 40 randomly displaced supercells, with Born charges found by perturbation theory with r²SCAN.", "By direction, the solution came to 6.85 W/(m K) along a, 10.1 along b and 11.5 along c.", "The heat capacity is 2.92 MJ/(m³ K). In displacements as large as classical thermal motion's, the cubic forces are 18% of the harmonic ones. The strongest bonds set that figure, which says little of a loosely held atom. Over all the modes, most of which carry little heat, the phonons' widths are on average 1.7% of their frequencies. Four-phonon collisions make 9% of the scattering of those that carry the heat.", "Half of the heat is carried by phonons below 73 cm⁻¹, and nine tenths below 174, in a spectrum that reaches 1278 and whose widest gap runs from 704 to 786. Half is carried by free paths of over 67 nm, in modes that hold 0.56% of the heat capacity. Half is carried by phonons that are faster than 3.5 km/s, and half by those that live longer than 16 ps. These medians follow whichever modes still carry the heat, so more scattering can raise them.", "By frequency, in steps of 50 cm⁻¹ from zero, the shares of the heat are 25, 51, 11, 4, 2 and 2%, with 4% above 300. By branch, counted from the lowest at each wavevector, the first 6 carry 27, 25, 22, 6, 2 and 1%, and the other 102 together 16%.", "These are the 8 modes with the largest shares of the heat on this mesh of 126 wavevectors, each with its number of equivalent wavevectors, its frequency, speed and lifetime, and their joint share: branch 3 at q = (0, 1/3, 1/7), ×4, 75 cm⁻¹, 6.3 km/s, 24 ps, 4.5%; branch 1 at q = (0, 0, 1/7), ×2, 24 cm⁻¹, 3.4 km/s, 150 ps, 4.1%; branch 3 at q = (0, 1/3, 0), ×2, 65 cm⁻¹, 7.3 km/s, 25 ps, 3.8%; branch 2 at q = (0, 1/3, 0), ×2, 31 cm⁻¹, 3.6 km/s, 88 ps, 3.4%; branch 1 at q = (0, 1/3, 0), ×2, 25 cm⁻¹, 3.0 km/s, 130 ps, 3.3%; branch 1 at q = (1/3, 0, 1/7), ×4, 45 cm⁻¹, 3.3 km/s, 42 ps, 2.8%; branch 3 at q = (0, 0, 1/7), ×2, 59 cm⁻¹, 7.2 km/s, 22 ps, 2.7%; branch 3 at q = (1/3, 0, 0), ×2, 72 cm⁻¹, 6.2 km/s, 17 ps, 2.6%. The modes nearest Γ also stand for the longer waves that the mesh misses, so their shares, and those of the lowest frequencies, depend on the mesh.", "It would be 11% higher without four-phonon scattering, the same with one isotope of each element, and the same by relaxation times. Tunnelling between modes gives 5% of it, or 0.49 W/(m K), which is left out of the shares of the heat above. Our own correction for the longest sound waves, which phono3py's mesh samples poorly, gives 18% of the conductivity. In grains of 100 nm, whose walls scatter every phonon, it is 5.47 W/(m K), or 58% as much. That includes 0.49 W/(m K) of tunnelling, which was calculated again with the walls' scattering added to the modes' widths. Of the heat in those grains, tunnelling aside, half is carried below 87 cm⁻¹ and nine tenths below 240, and the lowest three branches carry 59%. With tunnelling, the conductivity within such a grain is 3.85 W/(m K) along a, 5.59 along b and 6.96 along c. Tunnelling isn't calculated again for the mean values without four-phonon scattering and with one isotope of each element, but is held at 0.49 W/(m K).", "By the fitted force constants, the lowest optical mode at Γ is 89 cm⁻¹, moving the atoms mostly along c, with 51% of its kinetic energy on Rh (51% on Rh2), 34% on O (20% on O4 and 13% on O3) and 15% on P (15% on P2); and the lowest mode of the waves that double the cell, at the zone-boundary point q = (0, 0, 1) ≡ (0, 1, 0), is 63 cm⁻¹, moving the atoms mostly along c, with 58% of its kinetic energy on Rh (35% on Rh2 and 23% on Rh1), 30% on O (14% on O3 and 13% on O4) and 12% on P (12% on P2). A mode can be low because its atoms are heavy, so these shares needn't show which atom is held most loosely.", "A separate calculation of its harmonic spectrum, by frozen waves, found no imaginary mode at its own wavevectors."]}, "run_times": {"this_property": ["Drawing of randomly displaced supercells: 3 s on 4 vCPUs (AMD EPYC).", "r²SCAN single point, 44 runs: from 16 s (108 atoms, 4 k-points) to 94 s (180 atoms, 9 k-points) on 16 vCPUs, summing to 26 min.", "r²SCAN DFPT permittivity and Born charges with their ground state (36 atoms, 45 k-points, further k-points of its own for the field's response): 97 s on 16 vCPUs (AMD EPYC).", "phono3py and FourPhonon, phonon Boltzmann transport with three-phonon scattering and randomly sampled four-phonon processes, after a fit of force constants to given forces (36 atoms, 126 three-phonon q-points): 7.6 min on 16 vCPUs (AMD EPYC).", "Together these used 9.3 vCPU-hours."]}}